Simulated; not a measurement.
{"title": "On β-ZrF₄(100) with one added ZrF₄ unit, one Zr atom takes 1 DME", "sort": "ligand addition", "process": "A model of a step in thermal atomic layer etching. Materials and reagents are varied systematically, so this pair needn't be a known or workable etch.", "surface": "β-ZrF₄(100) with one added ZrF₄ unit. The reacting atom is the added Zr. As prepared it has 6 F as neighbours, of which 2 F are terminal. But the starting surface here is a rebuilt form that a search found, 0.06 eV below the prepared one in r²SCAN+rVV10, in which the Zr atom has 6 F as neighbours.", "notation": "Each energy is that of its equation's right side less the left, so it's negative where energy is released. What isn't in square brackets is a gas. DME is 1,2-dimethoxyethane.", "series": [{"series": "On fluorides and fluorinated surfaces, a metal atom takes 1 DME", "what_changes": "the surface", "here": "β-ZrF₄(100) with one added ZrF₄ unit"}, {"series": "On β-ZrF₄(100) with one added ZrF₄ unit, one Zr atom takes 1 of a neutral base", "what_changes": "the ligand", "here": "DME"}], "method": {"slab": "The slab was cut from the crystal, at r²SCAN+rVV10's lattice, as a stoichiometric and nonpolar one whose ending the learned potential PET-MAD chose. Both its sides were relaxed in r²SCAN+rVV10 before its lowest atoms were held. One formula unit was then put on top, in the lowest place that the potential found, as a model of a rough surface. A search with that potential then led to a lower form of its top, which DFT confirmed and relaxed. For this record DFT relaxed all but the 54 held atoms of the slab's 165 (Zr₃₃F₁₃₂), in a periodic cell of 12.59 by 12.59 Å at 75° (1.54 nm²) that is 35 Å high.", "dft": "Plane-wave PAW DFT in our DFT code, with a cutoff of 570 eV (around which the plane waves fade out), the Γ point alone, Gaussian smearing of 0.02 eV and a dipole correction. Each gas is one molecule in a box, at the same cutoff. Structures were converged on r²SCAN+rVV10's own forces, to 0.03 eV/Å unless a doubt says otherwise, by our optimiser, in which a learned potential only chooses the next point. Each energy is then a single point with a search for lower electronic states, magnetic ones included. The values in HSE06-D3(BJ), rev-vdW-DF2, RPBE and ωB97M-V are such single points on r²SCAN+rVV10's structures, and not those methods' own minima or saddles. RPBE has no dispersion term, so can put a state that dispersion binds, as it does a large adsorbed molecule, far too high.", "search": "Each changed surface was searched with the potential PET-MAD-S 1.6, learned from r²SCAN without spin, with D3(BJ) added, in 144 to 480 relaxations from random starts, short hot dynamics, ligands placed anew and hops of anions. Only forms in which every ligand is whole and bonded to the reacting atom, and no other metal atom has moved by over 1.6 Å, were counted. Those counts include a deeper search, from new starts and with more moves of anions, for the surface without its Zr atom and 4 F. The vacancy was also searched without the limit on moves, which gained 0.1 eV at most. More starts were then made from these states' forms and their relatives' (with other ligands, or more or fewer, on this slab or a like one), and most were first relaxed and ranked with a second learned potential. Such a start led DFT to the given form of [the starting surface]. This record's counts and times leave out that ranking, and the starts that weren't kept. Molecules' shapes and spins were searched with the learned potential OrbMol-v2. DFT relaxed the lowest one or few of each, and its own lowest is given. A lower form may exist.", "crystal": "The bulk crystal is ZrF₄ in the space group C2/c, relaxed in r²SCAN+rVV10, with a 3×3×4 mesh of k-points."}, "known_errors": ["This sort of step hasn't been checked against measurements on surfaces.", "A search with twice the effort and another seed led DFT to a form of one of the changed surfaces over 0.1 eV lower in 11 of 46 repeated cases (by up to 1.33 eV). Those repeats were made without any deeper search. On halides, slabs with 1.5 to 2.1 times the atoms changed 12 cases' energies by 0.076 eV on average (2.1% of their mean size), and by at most 0.22. VASP, on the same structures and where it found the same total moments, changed 26 cases' energies by 0.035 eV on average (1.3% of their mean size), and by at most 0.18. A finer k-mesh changed 24 cases' energies by 0.007 eV on average (0.2% of their mean size), and by at most 0.08.", "With two or more ligands on the atom, one search alone can miss a far lower form. ", "Molecules and crystals passed our check of the changes between like cases, against measured or tabulated enthalpies, which include the vibrations that these energies lack. r²SCAN+rVV10's mean errors, with their shares of the enthalpies' mean size, were 0.17 eV (5%) for 19 sublimations of halides, 0.10 eV (9%) for 13 gaseous dimers and adducts, 0.31 eV (33%) for 9 gas reactions that each exchange two to four F for Cl (half of it from InF₃ alone) and 0.33 eV (35%) for 4 reactions that form gaseous acetylacetonates. In the first two groups its values mostly lie above the enthalpies. On r²SCAN+rVV10's structures the four shares were 4, 8, 50 and 52% in HSE06-D3(BJ); 11, 10, 39 and 46% in rev-vdW-DF2; 43, 42, 41 and 53% in RPBE; 4, 5, 35 and 24% in ωB97M-V.", "Energies are electronic ones, extrapolated to no smearing, with no zero-point, thermal or entropy terms and no spin–orbit coupling. They hold for this slab and coverage, and the slab's size wasn't varied for this case.", "These are differences between minima. No barrier was calculated, nor any decomposition of the ligands, and each gas is the one written molecule, though some would condense or form larger ones."], "values": [{"quantity": "energy to take up the last ligand", "definition": "[the starting surface] + DME → [the surface with 1 DME on its Zr atom]", "eV": {"r²SCAN+rVV10": -2.28, "HSE06-D3(BJ)": -2.21, "rev-vdW-DF2": -2.05, "RPBE": -1.01, "ωB97M-V": -2.32}, "agreement": "The 4 methods with dispersion agree on the sign, and span 0.27 eV, or 12% of r²SCAN+rVV10's value. RPBE, without dispersion, has the same sign as r²SCAN+rVV10."}, {"quantity": "energy for the atom to leave with its ligands", "definition": "[the surface with 1 DME on its Zr atom] → [the surface without its Zr atom and 4 F] + ZrF₄(DME)", "eV": {"r²SCAN+rVV10": 2.94, "HSE06-D3(BJ)": 2.56, "rev-vdW-DF2": 2.08, "RPBE": -0.31, "ωB97M-V": 2.99}, "agreement": "The 4 methods with dispersion agree on the sign, and span 0.91 eV, or 31% of r²SCAN+rVV10's value. RPBE, without dispersion, has the opposite sign to r²SCAN+rVV10."}, {"quantity": "energy for the atom to leave as its plain halide", "definition": "[the starting surface] → [the surface without its Zr atom and 4 F] + ZrF₄", "eV": {"r²SCAN+rVV10": 2.1, "HSE06-D3(BJ)": 1.54, "rev-vdW-DF2": 1.21, "RPBE": -0.87, "ωB97M-V": 2.12}, "agreement": "The 4 methods with dispersion agree on the sign, and span 0.91 eV, or 43% of r²SCAN+rVV10's value. RPBE, without dispersion, has the opposite sign to r²SCAN+rVV10."}, {"quantity": "energy of the whole removal from this site", "definition": "[the starting surface] + DME → [the surface without its Zr atom and 4 F] + ZrF₄(DME)", "eV": {"r²SCAN+rVV10": 0.67, "HSE06-D3(BJ)": 0.34, "rev-vdW-DF2": 0.03, "RPBE": -1.32, "ωB97M-V": 0.67}, "agreement": "The 4 methods with dispersion agree on the sign, and span 0.64 eV, or 96% of r²SCAN+rVV10's value. RPBE, without dispersion, has the opposite sign to r²SCAN+rVV10."}, {"quantity": "energy of the whole removal from the bulk crystal", "definition": "[one Zr atom's share of the bulk crystal] + DME → ZrF₄(DME)", "eV": {"r²SCAN+rVV10": 1.16, "HSE06-D3(BJ)": 1.09, "rev-vdW-DF2": 0.71, "RPBE": -0.07, "ωB97M-V": 1.18}, "agreement": "The 4 methods with dispersion agree on the sign, and span 0.47 eV, or 41% of r²SCAN+rVV10's value. RPBE, without dispersion, has the opposite sign to r²SCAN+rVV10."}], "notes": ["HSE06-D3(BJ), rev-vdW-DF2 and above all RPBE put the prepared surface below the rebuilt one, which shifts their values wherever only one side is rebuilt.", "With 1 DME, 1 of the surface's own F has gone to a new site, and that state's energy includes this, on which the methods can differ much."], "states": {"about": "All of these are r²SCAN+rVV10's, unless a key names another method. An atom's number is its place in the cell, and a bonded neighbour is any atom within about 1.3 times the sum of the covalent radii. A slab's gap and edges are those of the whole thin slab at its k-points, surface states and underside included, so they aren't the material's own. Where a molecule has no bound empty level, its LUMO is a state of its box. The dipole is the whole cell's, and is positive where its positive end is on top. Numbers differ from state to state. Positions are those of the reacting atom, its ligands and their bonded neighbours, or of the atoms around a vacancy, with the vacuum along +z.", "each": [{"state": "the starting surface", "formula": "Zr₃₃F₁₃₂", "other_starts_relaxed_by_dft_lie_higher_by_eV": [0.06], "bonded_neighbours_Å": {"Zr161": "F164 1.88, F146 2.00, F165 2.04, F162 2.07, F141 2.07, F163 2.08"}, "bonds_that_tie_it_to_the_surface_Å": {"Zr161": [2.0, 2.04, 2.07, 2.07, 2.08]}, "bader_charges_e": {"Zr161": 2.88}, "gap_eV": {"r²SCAN+rVV10": 5.35, "HSE06-D3(BJ)": 6.89}, "band_edges_from_the_vacuum_eV": {"r²SCAN+rVV10": {"highest_filled": -10.2, "lowest_empty": -4.84}, "HSE06-D3(BJ)": {"highest_filled": -11.37, "lowest_empty": -4.48}}, "dipole_e_Å": 0.36, "positions_Å": "F141 9.02 8.54 17.37; F146 10.94 7.50 18.76; Zr161 9.47 8.69 19.39; F162 7.69 9.72 19.18; F163 10.50 10.39 18.79; F164 9.75 8.88 21.24; F165 8.31 7.00 19.41"}, {"state": "the surface with 1 DME on its Zr atom", "formula": "Zr₃₃C₄H₁₀O₂F₁₃₂", "other_starts_relaxed_by_dft_lie_higher_by_eV": [0.12, 0.12, 0.21], "bonded_neighbours_Å": {"Zr161": "F162 1.91, F164 2.00, F165 2.06, F146 2.08, F141 2.12, O170 2.26, O166 2.29"}, "bonds_that_tie_it_to_the_surface_Å": {"Zr161": [2.0, 2.06, 2.08, 2.12]}, "ligands'_bonds_to_metal_atoms_Å": ["DME: O166–Zr161 2.29, O170–Zr161 2.26"], "rise_from_its_starting_place_Å": 0.43, "bader_charges_e": {"Zr161": 2.86, "O166": -1.15, "O170": -1.14, "sum over the ligands": 0.21}, "gap_eV": {"r²SCAN+rVV10": 4.25, "HSE06-D3(BJ)": 5.51}, "band_edges_from_the_vacuum_eV": {"r²SCAN+rVV10": {"highest_filled": -7.72, "lowest_empty": -3.47}, "HSE06-D3(BJ)": {"highest_filled": -8.61, "lowest_empty": -3.1}}, "dipole_e_Å": 1.52, "positions_Å": "F141 7.83 9.52 18.89; F146 10.67 7.54 18.47; Zr161 9.49 8.60 19.82; F162 8.78 9.31 21.44; F164 10.22 10.16 18.80; F165 8.21 7.06 19.33; O166 10.09 6.85 21.18; C167 9.31 5.67 21.47; C168 11.52 6.64 21.25; C169 12.10 7.97 21.63; O170 11.47 8.98 20.83; C171 11.85 10.31 21.26; H172 9.49 4.90 20.72; H173 8.27 5.96 21.46; H174 9.60 5.31 22.46; H175 11.73 5.90 22.02; H176 11.88 6.28 20.29; H177 13.18 7.99 21.44; H178 11.90 8.20 22.68; H179 11.32 11.02 20.65; H180 11.58 10.42 22.31; H181 12.92 10.42 21.11"}, {"state": "DME", "formula": "C₄H₁₀O₂", "bader_charges_e": {"O5": -1.12}}, {"state": "the surface without its Zr atom and 4 F", "formula": "Zr₃₂F₁₂₈", "other_starts_relaxed_by_dft_lie_higher_by_eV": [0.28], "bonded_neighbours_Å": {"F141": "Zr21 1.88", "F160": "Zr23 1.87", "Zr21": "F141 1.88, F142 1.91, F114 2.12, F111 2.14, F127 2.17, F110 2.21, F128 2.25", "Zr30": "F147 1.87, F128 2.02, F117 2.04, F134 2.04, F139 2.05, F109 2.12", "Zr26": "F148 1.87, F118 2.07, F122 2.08, F120 2.08, F125 2.10, F126 2.15, F121 2.20", "Zr22": "8 F at 2.07 to 2.14"}, "gap_eV": {"r²SCAN+rVV10": 5.56, "HSE06-D3(BJ)": 7.06}, "dipole_e_Å": 0.02, "positions_Å": "Zr21 5.99 9.62 17.95; Zr22 8.85 8.41 15.14; Zr26 12.36 7.21 17.04; Zr30 7.30 5.73 17.91; F141 6.92 10.15 19.50; F160 11.33 11.30 18.92"}, {"state": "ZrF₄(DME)", "formula": "ZrC₄H₁₀O₂F₄", "bonded_neighbours_Å": {"Zr1": "F3 1.92, F2 1.92, F5 1.95, F4 1.95, O10 2.39, O6 2.39"}, "bader_charges_e": {"Zr1": 2.78, "F2": -0.71, "F3": -0.71, "F4": -0.74, "F5": -0.74, "O6": -1.13, "O10": -1.13}, "homo_lumo_gap_eV": {"r²SCAN+rVV10": 6.68, "HSE06-D3(BJ)": 7.97}, "positions_Å": "Zr1 9.26 8.72 9.95; F2 9.52 9.55 11.66; F3 10.18 7.03 9.89; F4 10.51 9.80 8.91; F5 7.44 8.05 10.20; O6 7.98 10.61 9.25; C7 8.46 11.87 9.73; C8 7.80 10.61 7.83; C9 7.38 9.23 7.42; O10 8.45 8.33 7.74; C11 8.10 6.96 7.45; H12 8.56 11.78 10.80; H13 9.43 12.09 9.28; H14 7.74 12.65 9.47; H15 8.75 10.88 7.35; H16 7.03 11.33 7.56; H17 6.48 8.92 7.96; H18 7.19 9.19 6.34; H19 7.24 6.67 8.05; H20 8.97 6.36 7.72; H21 7.89 6.86 6.38"}, {"state": "ZrF₄", "formula": "ZrF₄", "bonded_neighbours_Å": {"Zr1": "F5 1.90, F3 1.90, F2 1.90, F4 1.90"}, "bader_charges_e": {"Zr1": 2.75, "F5": -0.69}}]}, "run_times": ["r²SCAN+rVV10 relaxation in our DFT code, with the learned potential PET-MAD choosing the steps, 10 runs (160 to 181 atoms): 61 to 350 s each on 16 vCPUs (AMD EPYC, AMD EPYC 9755, Intel Xeon).", "r²SCAN+rVV10 single point in our DFT code, with a search for lower electronic states, 10 runs (160 to 181 atoms): 142 to 447 s each on 16 vCPUs (AMD EPYC, AMD EPYC 9755, Intel Xeon).", "search for low forms with the learned potential PET-MAD and D3(BJ), 5 runs (160 to 181 atoms): 2,048 to 4,687 s each on 16 vCPUs (AMD EPYC, Intel Xeon).", "search for low forms with the learned potential PET-MAD and D3(BJ) (165 atoms): 3,458 s on 32 vCPUs (AMD EPYC).", "rev-vdW-DF2 single point in our DFT code, with a search for lower electronic states, 4 runs (160 to 181 atoms): 96 to 195 s each on 16 vCPUs (AMD EPYC, AMD EPYC 9755).", "RPBE single point in our DFT code, with a search for lower electronic states, 4 runs (160 to 181 atoms): 77 to 146 s each on 16 vCPUs (AMD EPYC, AMD EPYC 9755).", "HSE06-D3(BJ) single point in our DFT code, with a search for lower electronic states (165 atoms): 23 s on one H100.", "ωB97M-V single point in our DFT code, with a search for lower electronic states, 2 runs (165 to 181 atoms): 79 to 85 s each on one H100.", "HSE06-D3(BJ) single point in our DFT code, with a search for lower electronic states (181 atoms): 1,178 s on 16 vCPUs (AMD EPYC 9755).", "a run of our DFT code that needed more memory (181 atoms): 1,649 s on 16 vCPUs (AMD EPYC 9755).", "search for a molecule's low forms with the learned potential OrbMol-v2, 3 runs (5 to 21 atoms): 13 to 53 s each on 8 vCPUs (AMD EPYC, Intel Xeon).", "r²SCAN+rVV10 relaxation of a molecule in our DFT code, with the learned potential OrbMol-v2 choosing the steps, 3 runs (5 to 21 atoms): 17 to 43 s each on 16 vCPUs (AMD EPYC).", "r²SCAN+rVV10 single point of a molecule in our DFT code, with a search for lower electronic states, 2 runs (5 to 16 atoms): 44 to 47 s each on 8 vCPUs (AMD EPYC).", "rev-vdW-DF2 single point of a molecule in our DFT code, with a search for lower electronic states, 2 runs (5 to 16 atoms): 20 to 30 s each on 8 vCPUs (AMD EPYC).", "RPBE single point of a molecule in our DFT code, with a search for lower electronic states, 2 runs (5 to 16 atoms): 12 to 15 s each on 8 vCPUs (AMD EPYC).", "HSE06-D3(BJ) single point of a molecule in our DFT code, with a search for lower electronic states, 2 runs (5 to 16 atoms): 12 to 13 s each on one H200.", "ωB97M-V single point of a molecule in our DFT code, with a search for lower electronic states, 2 runs (5 to 16 atoms): 14 to 20 s each on one H200.", "HSE06-D3(BJ) single point in our DFT code, with a search for lower electronic states, 2 runs (160 atoms): 21 to 22 s each on one H200.", "ωB97M-V single point in our DFT code, with a search for lower electronic states, 2 runs (160 atoms): 59 to 61 s each on one H200.", "r²SCAN+rVV10 single point of a molecule in our DFT code, with a search for lower electronic states (21 atoms): 162 s on 16 vCPUs (Intel Xeon).", "rev-vdW-DF2 single point of a molecule in our DFT code, with a search for lower electronic states (21 atoms): 51 s on 16 vCPUs (AMD EPYC 9755).", "RPBE single point of a molecule in our DFT code, with a search for lower electronic states (21 atoms): 29 s on 16 vCPUs (AMD EPYC 9755).", "HSE06-D3(BJ) single point of a molecule in our DFT code, with a search for lower electronic states (21 atoms): 12 s on one H100.", "ωB97M-V single point of a molecule in our DFT code, with a search for lower electronic states (21 atoms): 32 s on one H100.", "r²SCAN+rVV10 single point of the bulk crystal in our DFT code, with a search for lower electronic states (30 atoms): 18 s on 16 vCPUs (AMD EPYC).", "rev-vdW-DF2 single point of the bulk crystal in our DFT code, with a search for lower electronic states (30 atoms): 11 s on 16 vCPUs (AMD EPYC).", "RPBE single point of the bulk crystal in our DFT code, with a search for lower electronic states (30 atoms): 10 s on 16 vCPUs (AMD EPYC).", "HSE06-D3(BJ) single point of the bulk crystal in our DFT code, with a search for lower electronic states (30 atoms): 23 s on one H200.", "ωB97M-V single point of the bulk crystal in our DFT code, with a search for lower electronic states (30 atoms): 36 s on one H200."]}